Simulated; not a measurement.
{"formula": "YN", "space_group": "Fm-3m", "property": "relaxed structure and ground state", "method": {"name": "PBE0", "program": "dft", "in_general": "The crystal is relaxed with density functional theory in a plane-wave PAW code, using PBE0, a hybrid functional with a quarter of exact exchange, with spin. DFT starts from a learned potential's guess (PET-MAD or PET-OMat) where that lies near the starting structure, and from the starting structure too where the guess goes far. A few collinear magnetic orders are tried wherever a moment survives, and the relaxation keeps the starting symmetry unless such an order lowers it. All this is at 0 K, for perfectly ordered crystals, without zero-point energy, spin–orbit coupling, a Hubbard U or long-range dispersion forces. Here r²SCAN relaxes each crystal first and searches its magnetic orders. PBE0 then relaxes it again on a coarser k-mesh, and its energy is corrected to the usual mesh by the change that r²SCAN shows between the two. In HSE06, where we tested it, that leaves an error of about 2 meV per atom in an insulator, and up to 20 in a metal. Where both functionals give a crystal no moments and a gap of over 0.15 eV, and r²SCAN shows that the coarser mesh displaces its structure, that is corrected in the same way."}, "values": {"volume_Å3_per_atom": 14.55, "density_g_per_cm3": 5.87, "formation_energy_eV_per_atom": -1.823, "band_gap_eV": 1.73, "least_direct_gap_eV": 2.19, "magnetic_order": "none"}, "structure": {"cell": {"a": 4.883}, "sites": [["Y", "4a", 0, 0, 0], ["N", "4b", 0.5, 0.5, 0.5]], "relaxed_in": "PBE0", "starting_structure": "a measured one from the Crystallography Open Database", "before_relaxation": {"space_group": "Fm-3m", "cell": {"a": 4.894}, "sites": [["Y", "4a", 0, 0, 0], ["N", "4b", 0.5, 0.5, 0.5]]}}, "measured": ["Measured at an unlisted temperature: a = 4.894 Å (High Temperatures-High Pressures 22, 453, 1990; COD 1538753). The relaxed volume is 0.7% smaller."], "notes_on_the_results": {"notes": ["Relaxed YN: space group Fm-3m, 2 atoms in the primitive cell, 14.55 Å³ per atom, 5.87 g/cm³", "Neighbours: Y has 6 N at 2.44 Å and 12 Y at 3.45 Å [YN₆ octahedron]. N has 6 Y at 2.44 Å.", "Formation energy: −1.823 eV per atom, from hcp Y (space group P6_3/mmc, ferromagnetic in the lowest state that our search found in PBE0, unlike the real metal) and N₂ molecules.", "Magnetism: no moments.", "r²SCAN had relaxed the crystal to 14.67 Å³ per atom.", "Band gap (PBE0): 1.73 eV, indirect, from Γ to X. The least direct gap is 2.19 eV, at X. On this structure r²SCAN's gap is 0.57 eV, and its least direct gap is 0.96 eV."]}, "run_times": {"this_calculation": ["r²SCAN single point, 5 runs (2 atoms): from 1 s (11×11×11 k-mesh) to 2 s (7×7×7 k-mesh) on 4 vCPUs (AMD EPYC), summing to 9 s.", "r²SCAN relaxation (2 atoms, 9×9×9 k-mesh, 4 steps): 4 s on 4 vCPUs (AMD EPYC).", "PBE0 relaxation (2 atoms, 7×7×7 k-mesh, 4 steps): 29 s on 16 vCPUs (AMD EPYC).", "r²SCAN single point with band energies, 2 runs (2 atoms, 9×9×9 k-mesh): 1 s (bands at 5 k-points) and 2 s (bands at 145 k-points) on 4 vCPUs (AMD EPYC).", "PBE0 single point (2 atoms, 8×8×8 k-mesh): 3 s on 16 vCPUs (AMD EPYC).", "Together these used 9.6 vCPU-minutes."]}}